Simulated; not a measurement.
{"formula": "Pt2HfO6", "space_group": "P-31m", "property": "spin–orbit splittings at the band edges", "method": {"name": "r²SCAN with spin–orbit coupling", "program": "dft", "known_error": "In our tests on 11 semiconductors with no atom heavier than tellurium, r²SCAN's split-off energies were typically 5% under the measured ones (in Carrier and Wei, arXiv:cond-mat/0403409), while its gaps are usually too narrow, and its spin splittings have had only one test against measurement (Sakano et al., arXiv:1205.3005)."}, "notes": ["The bands, and so the gap, were made self-consistent with spin–orbit coupling, with no atom moved.", "The crystal has an inversion, which with time reversal keeps every level twofold, so no band's spins are split.", "The remaining notes are on the crystal's structure and ground state.", "In our tests on compounds of Rh, Ir, Pd, Pt or Au with oxygen or a halogen, the gap in r²SCAN was typically 30 to 50% narrower than HSE06's, which may itself be too wide.", "With spin–orbit coupling a gap in r²SCAN is usually too narrow, so it needn't be nearer the real one than the gap without."], "structure": {"cell": {"a": 5.187, "c": 4.394}, "sites": [["Pt", "2c", "1/3", "2/3", 0], ["Hf", "1b", 0, 0, 0.5], ["O", "6k", 0.3394, 0, 0.2384]], "relaxed_in": "r²SCAN", "starting_structure": "a calculated one from the Alexandria database"}, "values": {"r²SCAN_gap_without_the_coupling_eV": 2.04, "r²SCAN_gap_with_the_coupling_eV": 1.84, "valence_top_at": "Γ", "conduction_bottom_at": "Γ", "valence_spin_splitting_meV": 0, "valence_spin_splitting_coefficient_α_eV_Å": 0, "conduction_spin_splitting_meV": 0, "conduction_spin_splitting_coefficient_α_eV_Å": 0}, "ground_state": {"method": "r²SCAN", "program": "dft", "energy_above_hull_meV_per_atom": 69, "magnetic_order": "none"}, "notes_on_the_results": {"notes": ["Without the coupling, neither edge is a threefold level that lies clear of the other bands, so no split-off energy is given."]}, "run_times": {"this_property": ["r²SCAN+SOC single point with band energies (9 atoms, 96 k-points, with a search for the band edges over many further k-points): 9 s on 16 vCPUs (AMD EPYC)."]}}